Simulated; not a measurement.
{"formula": "CdSiN2", "space_group": "Pna2_1", "property": "Bader charges", "method": {"name": "r²SCAN, with Bader's analysis of the density", "program": "our DFT code", "known_error": "In our tests on over 100 crystals, our DFT code's and VASP's mean charges of an element differed by 0.01 e in the median, and by about 0.3 e at most, in perchlorates, where our DFT code's match a calculation with all the electrons."}, "notes": ["A Bader charge is not an oxidation state: in a salt it's usually smaller, and in an alloy it also counts how the atoms share the space.", "Our own script averages the atoms' charges, and gives any maximum of the density on a bond between two like atoms of a non-metal or metalloid to those atoms.", "The remaining notes are on the crystal's structure and ground state.", "The gap in r²SCAN is typically 20 to 30% too narrow, by our tests."], "caution": "The crystal's structure or ground state is in some doubt; see the notes after the results.", "values": {"mean_charges_e": {"Cd": 1.06, "Si": 3.18, "N": -2.12}, "mean_basin_volumes_Å3": {"Cd": 15.3, "Si": 3.2, "N": 14.4}}, "structure": {"cell": {"a": 5.379, "b": 6.714, "c": 5.25}, "sites": [["Cd", "4a", 0.0756, 0.1241, 0], ["Si", "4a", 0.0628, 0.6248, 0.0036], ["N", "4a", 0.0375, 0.5801, 0.3303], ["N", "4a", 0.1244, 0.1696, 0.4274]], "relaxed_in": "r²SCAN", "starting_structure": "a calculated one from the Alexandria database"}, "ground_state": {"method": "r²SCAN", "program": "our DFT code", "energy_above_hull_meV_per_atom": 17, "magnetic_order": "none"}, "notes_on_the_results": {"notes": ["The remaining notes are on the crystal's structure and ground state.", "Learned potentials relaxed some other structures of this formula and put them higher, and DFT didn't calculate them, so one may still be lower."]}, "run_times": {"this_property": ["Our DFT code, r²SCAN single point with Bader charges (16 atoms, 200 k-points): 82 s on 4 vCPUs (Intel Xeon)."]}}